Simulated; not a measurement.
{"formula": "CaNiGa2", "space_group": "Cmcm", "property": "phonon spectrum", "method": {"name": "harmonic phonons by finite displacements in r²SCAN", "program": "The DFT code for the forces and phonopy 4.13 for the interpolation, with our own scripts for the force constants and sums", "known_error": "In our tests on crystals that r²SCAN makes metals without moments, the entropy at 298 K was typically 2% from the measured one and at worst 13% too low (13 crystals), the highest optical frequency at Γ, without any longitudinal shift, typically 4% and at worst 14% (14), and the zone's boundary wasn't tested."}, "notes": ["The force constants are from frozen waves at 14 distinct wavevectors, on a superlattice that is at least 13 Å across.", "The electrons are smeared by 0.15 eV, which weakens any anomaly that comes from the Fermi surface.", "The sums over the modes are given whether or not the crystal survives to each temperature, and leave out anharmonicity, thermal expansion and the electrons' part.", "The k-points can move a metal's low modes far: in our tests a denser mesh raised one by half in one metal, and made a large imaginary one real in another.", "An instability that the Fermi surface causes between the calculated wavevectors could be missed, as could a weak one to a uniform strain.", "The Debye temperature is that of a Debye spectrum with the same mean frequency, and can lie far from the usual one, which rests on the sound waves.", "The dispersion's lines are in the reciprocal axes of the conventional cell, and run from Γ up to the wave that doubles the primitive cell. A point with * is interpolated, which is least sure for the lowest branches, and can make a real mode imaginary.", "Wavevectors q are in the reciprocal axes of the conventional cell. After ≡ comes the shortest equivalent one."], "values": {"has_imaginary_modes": false, "highest_frequency_cm-1": 243, "optical_frequencies_at_gamma_cm-1": [99, 110, 115, 120, 128, 133, 140, 142, 153, 159, 160, 172, 187, 190, 198, 215, 218, 220, 222, 229, 231], "frequencies_at_zone_boundary_cm-1": {"q = (0, 0, 1/2)": [57, 57, 79, 79, 103, 103, 136, 136, 137, 137, 151, 151, 155, 155, 171, 171, 184, 184, 217, 217, 226, 226, 236, 236], "q = (1, 0, 0) ≡ (0, 1, 0)": [63, 66, 72, 76, 91, 94, 121, 134, 136, 138, 141, 142, 151, 168, 171, 184, 192, 194, 216, 217, 220, 225, 230, 234], "q = (1/2, 1/2, 0)": [64, 86, 90, 99, 106, 108, 125, 126, 132, 144, 145, 147, 158, 166, 173, 187, 189, 201, 205, 217, 227, 229, 235, 239], "q = (1, 0, 1/2) ≡ (0, 1, 1/2)": [66, 66, 94, 94, 94, 94, 120, 120, 135, 135, 146, 146, 168, 168, 171, 171, 187, 187, 206, 206, 227, 227, 240, 240], "q = (1/2, 1/2, 1/2)": [79, 79, 103, 103, 111, 111, 120, 120, 143, 143, 146, 146, 156, 156, 183, 183, 192, 192, 208, 208, 226, 226, 243, 243]}, "dispersion_cm-1": {"(ζ, 0, 0)": {"ζ = 0": [0, 0, 0, 99, 110, 115, 120, 128, 133, 140, 142, 153, 159, 160, 172, 187, 190, 198, 215, 218, 220, 222, 229, 231], "ζ = 1/4*": [51, 69, 96, 97, 106, 110, 121, 125, 130, 135, 136, 142, 160, 160, 174, 193, 195, 197, 212, 214, 223, 225, 231, 236], "ζ = 1/2": [71, 89, 90, 93, 101, 112, 124, 129, 133, 134, 145, 156, 157, 159, 178, 185, 189, 201, 205, 218, 227, 229, 236, 239], "ζ = 3/4*": [60, 78, 86, 93, 100, 118, 120, 130, 134, 136, 142, 149, 155, 156, 161, 191, 192, 208, 211, 219, 222, 226, 231, 238], "ζ = 1": [63, 66, 72, 76, 91, 94, 121, 134, 136, 138, 141, 142, 151, 168, 171, 184, 192, 194, 216, 217, 220, 225, 230, 234]}, "(0, ζ, 0)": {"ζ = 0": [0, 0, 0, 99, 110, 115, 120, 128, 133, 140, 142, 153, 159, 160, 172, 187, 190, 198, 215, 218, 220, 222, 229, 231], "ζ = 1/4*": [19, 21, 30, 95, 111, 117, 118, 125, 133, 137, 142, 156, 158, 160, 172, 182, 196, 197, 212, 218, 220, 223, 229, 231], "ζ = 1/2": [38, 40, 55, 86, 109, 110, 121, 125, 133, 134, 142, 155, 158, 161, 171, 177, 195, 205, 206, 217, 219, 224, 229, 233], "ζ = 3/4*": [55, 57, 71, 77, 99, 100, 121, 132, 133, 135, 141, 150, 152, 166, 171, 179, 193, 199, 213, 217, 220, 225, 230, 234], "ζ = 1": [63, 66, 72, 76, 91, 94, 121, 134, 136, 138, 141, 142, 151, 168, 171, 184, 192, 194, 216, 217, 220, 225, 230, 234]}, "(0, 0, ζ)": {"ζ = 0": [0, 0, 0, 99, 110, 115, 120, 128, 133, 140, 142, 153, 159, 160, 172, 187, 190, 198, 215, 218, 220, 222, 229, 231], "ζ = 1/8*": [16, 22, 28, 95, 110, 117, 120, 128, 131, 139, 148, 154, 156, 159, 174, 182, 188, 197, 215, 219, 221, 224, 230, 231], "ζ = 1/4*": [31, 42, 53, 88, 108, 111, 126, 128, 137, 139, 150, 156, 158, 158, 169, 175, 185, 193, 215, 220, 221, 230, 230, 233], "ζ = 3/8*": [45, 62, 64, 91, 95, 109, 130, 131, 143, 144, 146, 149, 159, 159, 165, 174, 182, 188, 216, 219, 223, 228, 235, 236], "ζ = 1/2": [57, 57, 79, 79, 103, 103, 136, 136, 137, 137, 151, 151, 155, 155, 171, 171, 184, 184, 217, 217, 226, 226, 236, 236]}}, "density_of_states": {"bin_width_cm-1": 20, "percent_of_modes": [0, 0, 2, 6, 8, 10, 15, 14, 9, 10, 9, 14, 2]}, "mean_frequency_cm-1": 156, "mean_frequency_by_element_cm-1": {"Ca": 168, "Ni": 172, "Ga": 142}, "debye_temperature_of_the_mean_frequency_K": 300, "widest_gap_cm-1": 0, "zero_point_energy_meV_per_atom": 29.0, "vibrational_free_energy_meV_per_atom": {"50 K": 29, "100 K": 25, "200 K": 5, "298 K": -25, "600 K": -162, "1000 K": -403}, "vibrational_entropy_J_per_K_mol_atoms": {"50 K": 3.1, "100 K": 11.4, "200 K": 25.1, "298 K": 34.3, "600 K": 51.3, "1000 K": 63.9}, "isochoric_heat_capacity_J_per_K_mol_atoms": {"50 K": 7.2, "100 K": 16.6, "200 K": 22.3, "298 K": 23.7, "600 K": 24.6, "1000 K": 24.8}, "isochoric_specific_heat_at_298_K_J_per_g_K": 0.398, "mean_on_site_force_constant_N_per_m": {"Ca": 71, "Ni": 113, "Ga": 95}, "rms_displacement_along_one_axis_at_298_K_Å": {"Ca": 0.098, "Ni": 0.086, "Ga": 0.095}, "rms_displacement_along_one_axis_at_0_K_Å": {"Ca": 0.053, "Ni": 0.044, "Ga": 0.045}, "rms_displacement_by_axis_at_298_K_Å": {"Ca": {"a": 0.103, "b": 0.092, "c": 0.099}, "Ni": {"a": 0.079, "b": 0.093, "c": 0.086}, "Ga": {"a": 0.084, "b": 0.116, "c": 0.081}}}, "structure": {"cell": {"a": 4.012, "b": 10.402, "c": 6.889}, "sites": [["Ca", "4c", 0, 0.055, 0.25], ["Ni", "4c", 0, 0.7815, 0.25], ["Ga", "8f", 0, 0.3345, 0.0574]], "relaxed_in": "r²SCAN", "starting_structure": "a measured one from the Crystallography Open Database"}, "ground_state": {"method": "r²SCAN", "program": "dft", "energy_above_hull_meV_per_atom": 5, "magnetic_order": "none"}, "notes_on_the_results": {"notes": ["The zone's boundary is listed only where a wave doubles the cell. The softest mode there has 65% of its kinetic energy on Ga, 23% on Ni and 12% on Ca, and moves the atoms mostly along b.", "The spectrum has no gap wider than 6 cm⁻¹."]}, "run_times": {"this_property": ["r²SCAN single point (8 atoms, 768 k-points): 29 s on 4 vCPUs (AMD EPYC).", "r²SCAN single point, 74 runs: from 26 s (8 atoms, 768 k-points) to 2.8 min (32 atoms, 192 k-points) on 16 vCPUs (AMD EPYC), summing to 2.1 h.", "phonopy, phonon spectrum and thermal properties from given force constants (8 atoms): 2 s on 4 vCPUs (AMD EPYC).", "phonopy, phonon density of states from given force constants (8 atoms): 1 s on 4 vCPUs (AMD EPYC).", "phonopy, phonon dispersion from given force constants (8 atoms): 1 s on 4 vCPUs (AMD EPYC).", "Together these used 34 vCPU-hours."]}}